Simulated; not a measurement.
{"formula": "La3Rh2Zn2Si4", "space_group": "Immm", "property": "relaxed structure and formation energy", "method": {"name": "r²SCAN", "program": "dft", "known_error": "On alloys and other crystals with few anions or none in our tests, it missed measured formation enthalpies by 0.05 eV per atom and volumes by 1.5% on average. Its competing phases and elements may have used any of our builds. Put on one zero, their energies agreed within 0.13 meV per atom in nine of ten, but about one magnetic run in fifty ended in another state."}, "notes": ["A learned potential took the relaxation's first steps, and DFT finished it. No distortion of lower symmetry was looked for, except any that an order of spins or orbitals brings, so the crystal may be unstable against one.", "The hull is built from a list of measured and predicted phases of these elements, in the same method. Most of those were relaxed by a learned potential and then loosely by DFT, which in a few left the potential's cell as it was.", "In our tests the cohesive energies of 22 transition metals missed by 0.4 eV per atom on average, and a compound carries its elements' errors in proportion.", "The states at the Fermi level are averaged over about 0.1 eV.", "A label such as La1 counts that element's sites, in the structure's order.", "The formation energy is relative to double hcp La, fcc Rh, hcp Zn and diamond Si.", "Our list of phases has no other structure of this formula, so none was compared."], "values": {"formation_energy_eV_per_atom": -0.818, "energy_above_hull_meV_per_atom": 90, "cohesive_energy_eV_per_atom": 4.84, "band_gap_eV": 0.0, "states_at_fermi_level_per_eV_per_atom": 0.51, "unenhanced_sommerfeld_coefficient_mJ_per_K2_per_mol_of_atoms": 1.21, "density_g_per_cm3": 6.44, "volume_Å3_per_atom": 20.28, "magnetic_order": "none", "dimensions_of_bonding": 3, "is_polar": false, "nearest_neighbours_Å": {"Rh–Si": 2.41, "Zn–Si": 2.57, "La–Si": 3.19, "La–Rh": 3.21}, "neighbours": {"La1": "4 Rh at 3.21 Å and 8 Si at 3.21 Å", "La2": "6 Si (4 at 3.19 and 2 at 3.23 Å), 4 Rh at 3.22 Å and 4 Zn (2 at 3.38 and 2 at 3.41 Å)", "Rh": "3 Si at 2.41 Å and 6 La (2 at 3.21 and 4 at 3.22 Å)", "Zn": "4 Si (2 at 2.57 and 2 at 2.59 Å), 4 Zn at 2.97 Å and 4 La (2 at 3.38 and 2 at 3.41 Å)", "Si1": "2 Rh at 2.41 Å, 1 Si at 2.42 Å and 6 La (4 at 3.21 and 2 at 3.23 Å)", "Si2": "1 Rh at 2.41 Å, 4 Zn (2 at 2.57 and 2 at 2.59 Å) and 4 La at 3.19 Å"}, "lowest_mixture_of_other_formulas": [{"formula": "LaZnSi", "space_group": "P6_3/mmc", "share_of_atoms": 0.545, "formation_energy_eV_per_atom": -0.723, "structure_is_by_analogy": true}, {"formula": "LaRh2Si2", "space_group": "I4/mmm", "share_of_atoms": 0.455, "formation_energy_eV_per_atom": -1.129, "structure_is_from": "the Materials Project"}], "energy_above_that_mixture_meV_per_atom": 90}, "structure": {"cell": {"a": 4.173, "b": 4.233, "c": 25.262}, "sites": [["La", "2a", 0, 0, 0], ["La", "4j", 0.5, 0, 0.1445], ["Rh", "4j", 0.5, 0, 0.4047], ["Zn", "4i", 0, 0, 0.2496], ["Si", "4i", 0, 0, 0.4522], ["Si", "4j", 0.5, 0, 0.3093]], "relaxed_in": "r²SCAN", "before_relaxation": {"source": "a calculated one from the Open Quantum Materials Database", "space_group": "Immm", "cell": {"a": 4.197, "b": 4.207, "c": 25.347}, "sites": [["La", "2a", 0, 0, 0], ["La", "4j", 0.5, 0, 0.1445], ["Rh", "4j", 0.5, 0, 0.4049], ["Zn", "4i", 0, 0, 0.2496], ["Si", "4i", 0, 0, 0.4525], ["Si", "4j", 0.5, 0, 0.3094]]}}, "notes_on_the_results": {"notes": ["No lower state came from starting with parallel or opposed spins."]}, "run_times": {"relaxation_and_ground_state": ["The learned potential PET-MAD, first guess at the structure, which DFT may not use (11 atoms): 14 s on 4 vCPUs (Intel Xeon).", "r²SCAN single point, 8 runs (11 atoms): from 11 s (200 k-points, light settings) to 38 s (144 k-points, spin-polarised, light settings) on 4 vCPUs (Intel Xeon), summing to 3.2 min.", "r²SCAN single point, 4 runs (22 atoms, spin-polarised, light settings): from 6 s (72 k-points) to 26 s (100 k-points) on 16 vCPUs, summing to 68 s.", "r²SCAN relaxation (11 atoms, 200 k-points, 6 steps): 13 s on 16 vCPUs (Intel Xeon).", "r²SCAN single point with band energies (11 atoms, 200 k-points, bands at 174 k-points): 7 s on 16 vCPUs (AMD EPYC).", "Together these used 37 vCPU-minutes."]}}